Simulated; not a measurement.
{"formula": "CaLa5Y4", "space_group": "P4/mmm", "property": "magnetic moments under pressure", "method": {"name": "r²SCAN, from cells of slightly less and more volume with the shape and atoms relaxed, at 0 K", "program": "dft", "known_error": "In our tests of r²SCAN on three strongly magnetic metals, the net moment's fall with pressure was within 12% of the measured one in two of them, but three times too small in YFe₂, and in 29 crystals whose d ln m/d ln V was 1 or more, another meta-GGA found no magnetic order in half, and typically differed by a factor of two in the rest."}, "notes": ["The remaining notes are on the crystal's structure and ground state.", "r²SCAN can give a metal moments that are too large, or that the real one lacks, and can choose the wrong order."], "caution": "The crystal's structure or ground state is in some doubt; see the notes after the results.", "values": {"log_moment_slope_with_log_volume": 0.88, "hydrostatic_bulk_modulus_GPa": 28.5}, "structure": {"cell": {"a": 3.773, "c": 26.046}, "sites": [["Ca", "1a", 0, 0, 0], ["La", "1d", 0.5, 0.5, 0.5], ["La", "2h", 0.5, 0.5, 0.1106], ["La", "2h", 0.5, 0.5, 0.3046], ["Y", "2g", 0, 0, 0.2066], ["Y", "2g", 0, 0, 0.4024]], "relaxed_in": "r²SCAN", "starting_structure": "a calculated one from the Alexandria database"}, "ground_state": {"method": "r²SCAN", "program": "dft", "energy_above_hull_meV_per_atom": 22, "magnetic_order": "ferrimagnetic"}, "notes_on_the_results": {"notes": ["With 2% less and more volume (steps of 0.02 in ln V), and the shape and atoms relaxed, in the same magnetic order, the pressure changes by +0.58 and −0.56 GPa, which is a bulk modulus of 28.5 GPa. Each 1% of volume changes a by 0.33% and c by 0.34%.", "The integral of the spin density's size, which is 0.64 μB per atom, changes by −1.86% when squeezed and by +1.67% when stretched, so d ln m/d ln V is 0.88.", "The remaining notes are on the crystal's structure and ground state.", "In its magnetic order, a distortion shifts atoms by up to 0.03 Å, which is averaged out in the structure that is given."]}, "run_times": {"this_property": ["r²SCAN relaxation in a fixed cell, 6 runs (20 atoms, 132 k-points, spin-polarised): from 7.6 min to 10 min (both of those: 3 steps) on 16 vCPUs, summing to 53 min."]}}